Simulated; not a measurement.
{"formula": "FeOCl", "space_group": "Pmmn", "property": "the elastic constants, and the bulk, shear and Young's moduli", "method": {"name": "small strains, starting from the crystal as relaxed in vdW-DF-cx", "program": "VASP 6.6.1", "run_in": "vdW-DF-cx", "as_run": ["VASP strained the relaxed crystal, in vdW-DF-cx."], "by_quantity": ["bulk modulus: vdW-DF-cx, Hill's mean"], "in_general": "The cell is strained slightly along each independent direction, its atoms are relaxed, and the elastic constants are read from the stresses, in the ground state's own method and magnetic order. The moduli are Hill's means for a dense polycrystal at 0 K. They say how a perfect crystal gives at first, and nothing of when it yields or breaks. Our DFT code, VASP or ABINIT gives the forces and stresses, and our own scripts fit the constants to them. Outside our DFT code they also relax the atoms, and they correct VASP's stress for its cutoff."}, "notes": ["VASP strained the relaxed crystal, in vdW-DF-cx."], "caution": "Some of these results are doubtful; see the notes after them.", "values": {"bulk_modulus_in_GPa": 32, "shear_modulus_in_GPa": 22, "Young's_modulus_in_GPa": 53}, "structure": {"origin_choice": 2, "cell": {"a": 3.334, "b": 3.659, "c": 7.94}, "sites": [["Fe", "2a", 0.25, 0.25, 0.1183], ["O", "2b", 0.25, 0.75, 0.0511], ["Cl", "2b", 0.25, 0.75, 0.674]], "relaxed_in": "vdW-DF-cx", "starting_structure": "a measured one from the Crystallography Open Database"}, "notes_on_the_results": {"notes": ["Elastic constants in GPa (atoms relaxed under strains of about 1%, x along a and y in the plane of a and b, averaged over magnetic domains): C₁₁ = 126, C₁₂ = 48.9, C₁₃ = 9.7, C₂₂ = 139, C₂₃ = 6.0, C₃₃ = 19.3, C₄₄ = 9.2, C₅₅ = 11.2, C₆₆ = 45.9.", "A polycrystal, by Hill's mean: bulk modulus 31.9 GPa, shear modulus 21.6 GPa, Young's modulus 52.9 GPa, Poisson's ratio 0.22. The crystal is so anisotropic that the mean is only a rough guide, since Reuss's and Voigt's bounds put the bulk modulus between 17.8 and 45.9 GPa and the shear modulus between 15.3 and 27.9 GPa."]}, "run_times": {"this_calculation": ["The learned potential PET-OMat, finite-difference Hessian to precondition DFT's relaxation, 9 runs (12 atoms): 9 to 10 s each on 4 vCPUs (Intel Xeon), summing to 85 s.", "VASP, vdW-DF-cx relaxation in a fixed cell for the elastic constants, 9 runs (12 atoms, 1,152 k-points, spin-polarised): from 65 min (2 steps) to 5.3 h (6 steps) on 16 vCPUs, summing to 26 h.", "VASP, vdW-DF-cx single point for the elastic constants (12 atoms, 1,152 k-points, spin-polarised): 40 min on 16 vCPUs (Intel Xeon).", "Together these used 429 vCPU-hours."]}}